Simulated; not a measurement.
{"material": "amorphous SiO₂/largely crystalline HfO₂ with an oxide layer of 50% Ca and 50% Dy", "family": "dipole layers between amorphous silica and largely crystalline hafnia", "design": {"dopant": "Ca", "codopant": "Dy", "share": 50}, "added_cations_1e14_per_cm2": {"Ca": 3.63, "Dy": 3.63}, "method": "Learned potentials made this structure. NEP89 quenched the two films, and PET-MAD relaxed them, and then, with every mass set to 25 u, melted the middle of the stack at 5000 K, held it at 3200 K for 4.5 ps, cooled it to 1400 K in 9 ps and then to 100 K, and relaxed it. r²SCAN in our DFT code at 500 eV (PAW, Γ point, dipole correction) then relaxed it for up to 12 steps, towards 0.12 eV/Å. Atoms tagged 0 stayed where the potentials put them, and those tagged 2 moved as one body. The undoped stacks' and crystalline oxides' values were calculated beforehand in our DFT code, with the same PAW files. A threshold shift is the vacuum step of a blank, which is the same stack with a layer of HfO₂, less this stack's. The learned potential is poor for open 4f shells, so it melted Y in place of Dy, and only the DFT relaxation tells the two apart. There Dy is trivalent, with its 4f electrons held in the core, so their levels are left out of the gap.", "check_against_measurements": "This method missed its check: for six elements, differences between mean shifts were 0.32 V off, where 0.25 was allowed and predicting no change gives 0.44. That supports a large change's direction, and not its size. The other quantities are unchecked. No measured shift was compared for Ca. Measured with Dy alone, in other stacks: about −0.25 V from a 1 nm cap, of which an unknown share reached the interface (Van Elshocht et al., Journal of Vacuum Science and Technology B 27, 209, 2009).", "limits": "There is no silicon channel, gate metal or fixed charge, and the layer was put at the interface by hand. The potentials have no explicit long-range electrostatics. PET-MAD's energies favour large dipoles more than r²SCAN's do, so it probably exaggerates differences between layers. The slab's free faces can set its gap. The melt's height is fixed by an assumed volume for each oxide, which the added thickness mostly repeats.", "note": "This is one small glass. Its step scatters from glass to glass by 0.6 to 1.2 V, depending on the layer, so only the mean of many is a prediction. A state's shares are as our DFT code divides it among the atoms, and another division would give other shares.", "caution": "Some of these results are doubtful; see the notes after them.", "zero_of_the_shifts": "The blank only adds HfO₂ to HfO₂, which should shift nothing, yet its vacuum step lies 0.26 ± 0.05 V from that of the stack with no layer, for an unknown cause. So the zero of these shifts is unsure by about that much, and those from the blank were mostly more negative than the measured ones.", "threshold_shift_of_all_cells_V": {"mean": -0.68, "standard_error": 0.082, "cells": 128, "mean_from_the_stack_with_no_layer": -0.415}, "r2SCAN": {"vacuum_step_hafnia_less_silica_eV": -0.072, "slab_gap_eV": 4.25, "highest_filled_state_shares": {"Si": 0.0, "O": 0.95, "Hf": 0.04, "Ca": 0.0, "Dy": 0.01}, "lowest_empty_state_shares": {"Si": 0.19, "O": 0.69, "Hf": 0.01, "Ca": 0.09, "Dy": 0.02}, "threshold_shift_V": -1.454, "largest_force_left_eV_per_angstrom": 0.114, "dopants": {"Ca": {"effective_coordination_number": 3.84, "oxygen_bond_angstrom": 2.308, "share_of_its_oxygens_on_Si": 0.86, "share_of_its_oxygens_on_Hf": 0.21}, "Dy": {"effective_coordination_number": 5.53, "oxygen_bond_angstrom": 2.258, "share_of_its_oxygens_on_Si": 0.32, "share_of_its_oxygens_on_Hf": 0.68}}, "Si_O_Si_bridges": 42, "oxygens_on_one_Si": 12, "O_O_bonds": 0}, "structure_from_the_learned_potentials": {"cell_angstrom": [10.5, 10.5, 29.0], "elements": "Si Si O O Si O Si O Si Si O O O O O O Si O O Si O O Si O O O O O Si O O O O Si O O Si Si O O Si O Si Si O O Si Si O O O O O O Si O O O O O O O Si O O Si O Si Si O O Si O O O Hf Hf O Hf Hf O Hf Hf O O O O O O Hf O O O O O O O O O Hf Hf O O O Hf Hf O O O Hf O O O O Hf O Hf O O Hf Hf O Hf Hf Hf Hf O O O O O Hf O Hf O O O O O Hf O O O Hf O O Ca O O O O Ca O Ca Dy Ca Dy O Dy O Dy O", "tags": "101011110001111000100001101100000001100111100011101010011100011000010001112212221112122122111221222121121112122221211122121121211122221121211122111111111111111111", "positions_angstrom": [[9.958, 5.136, 10.842], [3.743, 7.962, 6.168], [9.014, 8.067, 14.173], [6.683, 7.696, 8.063], [7.465, 8.021, 13.702], [1.321, 7.909, 9.467], [6.384, 10.48, 12.138], [2.701, 5.613, 9.202], [7.82, 4.75, 7.221], [2.595, 2.684, 7.497], [5.491, 1.182, 6.334], [10.283, 0.208, 12.96], [5.994, 4.52, 12.325], [4.889, 0.062, 12.851], [6.172, 10.108, 10.515], [7.615, 5.301, 8.739], [2.109, 6.927, 8.477], [10.08, 1.79, 8.334], [6.387, 6.506, 10.552], [6.416, 6.373, 8.947], [4.412, 10.348, 8.296], [3.906, 3.559, 7.817], [4.159, 0.345, 6.76], [7.287, 9.229, 12.584], [6.286, 8.149, 14.748], [9.396, 4.462, 7.058], [4.278, 2.615, 12.623], [4.12, 1.098, 10.531], [6.806, 7.455, 6.451], [1.114, 6.364, 7.345], [6.284, 1.548, 8.831], [2.072, 2.208, 8.934], [2.573, 7.153, 5.316], [4.028, 4.717, 8.938], [5.128, 5.672, 8.285], [0.085, 3.796, 10.098], [10.179, 7.8, 9.514], [6.64, 1.864, 7.265], [7.368, 5.939, 6.196], [3.277, 4.966, 12.786], [0.811, 1.311, 12.41], [9.819, 6.239, 9.682], [1.708, 8.007, 15.611], [9.496, 8.738, 6.523], [3.752, 9.564, 5.868], [1.523, 3.654, 6.824], [3.864, 1.163, 12.126], [0.557, 2.36, 9.521], [4.376, 4.108, 10.392], [0.493, 5.216, 5.128], [7.389, 6.604, 12.921], [6.892, 3.44, 6.988], [8.431, 4.74, 11.414], [9.544, 8.254, 8.084], [1.056, 6.641, 5.753], [9.746, 8.652, 10.779], [2.354, 0.763, 12.503], [0.398, 1.312, 10.759], [3.296, 7.754, 7.732], [2.926, 1.389, 6.607], [8.011, 1.134, 6.868], [3.304, 9.084, 19.551], [4.407, 4.144, 12.044], [10.473, 7.84, 5.571], [5.292, 7.533, 5.835], [9.605, 1.288, 6.84], [10.063, 10.273, 6.458], [5.237, 0.508, 9.526], [0.107, 3.94, 6.12], [7.954, 8.522, 5.981], [10.096, 2.412, 5.731], [7.052, 5.606, 11.754], [5.731, 2.232, 20.243], [8.505, 5.695, 19.893], [1.946, 4.024, 22.055], [8.666, 0.523, 23.437], [6.978, 2.239, 18.712], [4.664, 7.529, 21.861], [3.419, 0.525, 23.446], [6.08, 2.275, 22.336], [0.55, 9.121, 15.985], [1.692, 9.348, 18.331], [1.695, 2.277, 18.234], [9.917, 4.027, 21.851], [8.464, 2.268, 20.185], [9.916, 0.526, 21.854], [4.715, 2.278, 23.813], [8.296, 0.758, 18.178], [4.665, 0.529, 21.859], [0.833, 5.775, 22.337], [8.196, 5.579, 16.579], [2.345, 8.304, 14.168], [3.279, 2.251, 19.848], [9.914, 7.526, 21.852], [1.945, 7.527, 22.056], [0.437, 7.622, 18.177], [9.963, 2.278, 23.811], [7.523, 9.276, 23.86], [7.523, 5.771, 23.866], [7.191, 9.309, 18.338], [6.08, 9.275, 22.338], [5.768, 3.986, 18.254], [8.432, 2.254, 15.56], [2.273, 2.275, 23.872], [7.154, 5.707, 18.353], [9.613, 0.559, 19.796], [0.546, 5.79, 20.193], [2.274, 9.276, 23.871], [0.552, 2.308, 20.006], [3.418, 7.525, 23.448], [7.195, 0.525, 22.045], [4.665, 4.033, 21.861], [1.945, 0.525, 22.058], [0.611, 9.275, 20.191], [0.832, 2.275, 22.34], [5.755, 0.519, 18.2], [9.427, 3.787, 16.371], [5.84, 7.526, 18.118], [9.964, 9.271, 23.811], [8.669, 7.522, 23.438], [9.644, 4.02, 19.781], [7.522, 2.273, 23.86], [4.325, 0.49, 19.64], [4.684, 7.514, 19.757], [0.832, 9.274, 22.34], [9.706, 7.495, 19.793], [7.195, 4.025, 22.046], [8.256, 3.737, 18.203], [8.142, 9.344, 16.567], [5.809, 9.292, 20.192], [7.192, 7.523, 22.053], [3.418, 4.025, 23.447], [9.964, 5.772, 23.808], [8.668, 4.022, 23.436], [5.841, 5.786, 20.197], [2.849, 0.573, 18.013], [4.715, 5.776, 23.823], [8.542, 9.329, 19.895], [2.272, 5.776, 23.867], [4.294, 4.041, 19.617], [3.385, 5.957, 19.509], [9.8, 4.499, 14.601], [4.717, 9.278, 23.817], [6.078, 5.773, 22.344], [2.89, 3.888, 17.982], [7.298, 1.286, 12.218], [0.3, 8.398, 12.825], [2.812, 8.203, 16.826], [0.32, 0.348, 18.173], [0.503, 2.322, 16.512], [0.594, 2.784, 12.968], [8.518, 2.96, 13.395], [8.294, 7.493, 18.304], [8.906, 0.105, 11.021], [1.249, 4.808, 13.711], [4.385, 8.967, 15.049], [1.747, 5.794, 18.114], [1.097, 6.476, 15.677], [9.606, 0.482, 16.233], [0.21, 4.274, 18.054], [9.293, 7.471, 16.285], [0.321, 5.774, 12.041]]}, "structure_after_r2SCAN": {"cell_angstrom": [10.5, 10.5, 29.0], "elements": "Si Si O O Si O Si O Si Si O O O O O O Si O O Si O O Si O O O O O Si O O O O Si O O Si Si O O Si O Si Si O O Si Si O O O O O O Si O O O O O O O Si O O Si O Si Si O O Si O O O Hf Hf O Hf Hf O Hf Hf O O O O O O Hf O O O O O O O O O Hf Hf O O O Hf Hf O O O Hf O O O O Hf O Hf O O Hf Hf O Hf Hf Hf Hf O O O O O Hf O Hf O O O O O Hf O O O Hf O O Ca O O O O Ca O Ca Dy Ca Dy O Dy O Dy O", "tags": "101011110001111000100001101100000001100111100011101010011100011000010001112212221112122122111221222121121112122221211122121121211122221121211122111111111111111111", "positions_angstrom": [[9.957, 5.118, 10.807], [3.743, 7.962, 6.168], [9.078, 8.07, 14.1], [6.683, 7.696, 8.063], [7.538, 7.99, 13.621], [1.321, 7.911, 9.458], [6.403, 10.453, 12.095], [2.7, 5.611, 9.196], [7.82, 4.75, 7.221], [2.595, 2.684, 7.497], [5.491, 1.182, 6.334], [10.306, 0.244, 12.957], [6.014, 4.506, 12.313], [4.928, 0.063, 12.82], [6.161, 10.068, 10.479], [7.615, 5.301, 8.739], [2.109, 6.927, 8.477], [10.08, 1.79, 8.334], [6.379, 6.492, 10.547], [6.416, 6.373, 8.947], [4.412, 10.348, 8.296], [3.906, 3.559, 7.817], [4.159, 0.345, 6.76], [7.333, 9.222, 12.533], [6.344, 8.044, 14.647], [9.396, 4.462, 7.058], [4.266, 2.619, 12.622], [4.137, 1.12, 10.521], [6.806, 7.455, 6.451], [1.114, 6.364, 7.345], [6.284, 1.548, 8.831], [2.072, 2.208, 8.934], [2.573, 7.153, 5.316], [4.028, 4.717, 8.938], [5.128, 5.672, 8.285], [0.082, 3.785, 10.059], [10.181, 7.793, 9.516], [6.64, 1.864, 7.265], [7.368, 5.939, 6.196], [3.315, 5.005, 12.745], [0.863, 1.306, 12.377], [9.815, 6.233, 9.655], [1.739, 7.844, 15.528], [9.496, 8.738, 6.523], [3.752, 9.564, 5.868], [1.523, 3.654, 6.824], [3.894, 1.155, 12.122], [0.562, 2.348, 9.517], [4.393, 4.097, 10.378], [0.493, 5.216, 5.128], [7.527, 6.579, 12.829], [6.892, 3.44, 6.988], [8.432, 4.683, 11.338], [9.544, 8.254, 8.084], [1.056, 6.641, 5.753], [9.761, 8.641, 10.784], [2.387, 0.708, 12.473], [0.422, 1.282, 10.735], [3.296, 7.754, 7.732], [2.926, 1.389, 6.607], [8.011, 1.134, 6.868], [3.326, 8.943, 19.437], [4.425, 4.142, 12.031], [10.473, 7.84, 5.571], [5.292, 7.533, 5.835], [9.605, 1.288, 6.84], [10.063, 10.273, 6.458], [5.24, 0.507, 9.524], [0.107, 3.94, 6.12], [7.954, 8.522, 5.981], [10.096, 2.412, 5.731], [7.076, 5.57, 11.718], [5.741, 2.083, 20.083], [8.519, 5.538, 19.754], [1.964, 3.879, 21.907], [8.684, 0.378, 23.289], [6.997, 2.096, 18.559], [4.682, 7.384, 21.714], [3.437, 0.38, 23.298], [6.098, 2.13, 22.188], [0.594, 8.975, 15.833], [1.7, 9.202, 18.244], [1.725, 2.124, 18.11], [9.934, 3.882, 21.703], [8.465, 2.126, 20.046], [9.933, 0.381, 21.707], [4.733, 2.134, 23.665], [8.325, 0.632, 18.026], [4.683, 0.384, 21.711], [0.85, 5.63, 22.189], [8.214, 5.442, 16.453], [2.44, 8.144, 14.114], [3.29, 2.1, 19.704], [9.932, 7.381, 21.704], [1.963, 7.382, 21.908], [0.405, 7.492, 18.029], [9.981, 2.133, 23.663], [7.541, 9.131, 23.712], [7.54, 5.626, 23.718], [7.209, 9.17, 18.217], [6.098, 9.13, 22.191], [5.78, 3.838, 18.103], [8.467, 2.124, 15.435], [2.29, 2.13, 23.724], [7.16, 5.557, 18.216], [9.627, 0.43, 19.652], [0.566, 5.649, 20.034], [2.291, 9.131, 23.723], [0.566, 2.16, 19.865], [3.435, 7.38, 23.3], [7.212, 0.38, 21.897], [4.683, 3.888, 21.713], [1.963, 0.38, 21.91], [0.629, 9.13, 20.05], [0.85, 2.13, 22.192], [5.771, 0.367, 18.048], [9.464, 3.638, 16.268], [5.82, 7.409, 17.937], [9.982, 9.126, 23.663], [8.686, 7.377, 23.29], [9.659, 3.871, 19.645], [7.539, 2.128, 23.712], [4.351, 0.345, 19.502], [4.698, 7.372, 19.61], [0.849, 9.13, 22.192], [9.696, 7.341, 19.658], [7.213, 3.88, 21.898], [8.277, 3.596, 18.062], [8.183, 9.194, 16.465], [5.839, 9.143, 20.037], [7.209, 7.378, 21.905], [3.435, 3.88, 23.299], [9.982, 5.628, 23.66], [8.686, 3.878, 23.288], [5.866, 5.653, 20.033], [2.874, 0.41, 17.883], [4.732, 5.631, 23.675], [8.567, 9.195, 19.75], [2.29, 5.631, 23.719], [4.312, 3.895, 19.473], [3.412, 5.814, 19.365], [9.819, 4.39, 14.509], [4.734, 9.133, 23.669], [6.096, 5.628, 22.196], [2.905, 3.744, 17.863], [7.317, 1.262, 12.139], [0.388, 8.448, 12.839], [2.81, 7.98, 16.778], [0.348, 0.205, 18.03], [0.539, 2.177, 16.374], [0.712, 2.804, 12.86], [8.549, 2.896, 13.327], [8.268, 7.343, 18.192], [8.93, 0.091, 11.0], [1.281, 4.809, 13.658], [4.448, 8.745, 15.153], [1.751, 5.66, 18.008], [1.104, 6.325, 15.566], [9.629, 0.336, 16.106], [0.242, 4.118, 17.924], [9.313, 7.328, 16.196], [0.324, 5.75, 11.996]]}, "notes_on_the_results": {"known_limit": "Where our DFT code holds a lanthanide's 4f shell in the core, it uses pslibrary's PAW files with an added f projector. That projector was set by agreement with VASP, so a repeat in VASP isn't wholly independent. "}, "run_times": ["melt and quench of 2 cells with the learned potential PET-MAD, 64 runs (162 atoms): 2,986 to 5,353 s each on 4 vCPUs (AMD EPYC, Intel Xeon).", "r²SCAN relaxation in our DFT code, 128 runs (162 atoms): 137 to 1,012 s each on 16 vCPUs (AMD EPYC, Intel Xeon).", "HSE06 single point in our DFT code, 4 runs (162 atoms): 480 to 729 s each on 16 vCPUs (AMD EPYC)."]}